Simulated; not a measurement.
{"formula": "ZnTaO3F", "space_group": "P-1", "property": "point defect", "of": {"defect": "interstitial H"}, "method": {"name": "HSE06 supercell at one k-point, with the atoms held where r²SCAN left them after a search in PBEsol, and corrected for its size", "program": "VASP 6.6.1, with our DFT code for the band gap and the permittivities, and pydefect 0.10.1 for the correction", "known_error": "Hydrogen's levels were 0.09 eV from measured ones on average in eight semiconductors, though in wide gaps it came out deep where a shallow state is also seen."}, "notes": ["Charges from +1 to −1 were calculated, in a supercell of 72 atoms whose images lie 9.9 Å apart. There, at one mean-value k-point, away from Γ, VASP relaxed eleven defect structures with PBEsol, and then, with r²SCAN, the best at each charge that the defect held. A relaxation stops, often at its first step in the second functional, once it is predicted to gain under 4 meV more in the first or 8 meV in the second, and that gain is counted. One that runs out of steps may have up to 50 meV left. The size correction (after Kumagai and Oba) uses a static permittivity of 8.0 to 17.6 by axis.", "Only its likeliest places were calculated, so a lower one may have been missed. Only the nearest neighbours are listed, so longer bonds may be left out.", "In such a compound of Ta, HSE06's gap may be too wide as well as too narrow, and the levels' depths err with it.", "The remaining notes are on the crystal's structure and ground state.", "In a wide-gap oxide of Ti, V, Nb, Ta, Mo or W, the gap in r²SCAN is typically 0 to 15% below the measured edge of absorption, by our tests."], "structure": {"cell": {"a": 3.788, "b": 6.655, "c": 6.503, "alpha": 69.05, "beta": 88.51, "gamma": 87.3}, "sites": [["Zn", "2i", 0.1253, 0.3488, 0.2076], ["Ta", "2i", 0.2494, 0.1603, 0.7856], ["O", "2i", 0.212, 0.384, 0.9021], ["O", "2i", 0.2431, 0.3097, 0.4955], ["O", "2i", 0.2504, 0.9191, 0.1417], ["F", "2i", 0.2679, 0.8665, 0.739]], "relaxed_in": "r²SCAN", "starting_structure": "a calculated one from the Open Quantum Materials Database"}, "values": {"host_band_gap_eV": 5.98, "stable_charges": [1, -1], "transition_levels": [{"charges": "+1/-1", "above_valence_band_eV": 4.5, "below_conduction_band_eV": 1.47}]}, "ground_state": {"method": "r²SCAN", "program": "our DFT code", "energy_above_hull_meV_per_atom": 33, "magnetic_order": "none"}, "notes_on_the_results": {"notes": ["VASP then ran HSE06 on three of the defect's structures and on the perfect cell, with the atoms held. Those are the states that were stable in r²SCAN or might become so, and the hybrid hasn't tested any other charge. The valence-band top is the perfect cell's highest level, moved by r²SCAN's step from its k-point to the true top, and the gap of 6.0 eV is HSE06's by our DFT code. These values leave out spin–orbit coupling, which narrows the ground state's gap by 0.02 eV.", "As the Fermi level rises through the gap, the defect's charge goes from +1 to −1. (+1/−1) lies 4.50 eV above the valence-band top and 1.47 eV below the conduction-band bottom. It takes more than one electron at once (negative U), and there the charge 0 lies 0.37 eV higher.", "Counting from the valence-band top, the study from r²SCAN's energies, in the same gap, has (+1/−1) at 4.39 eV.", "At a charge of +1, it has 1 O at 1.04 Å. At a charge of −1, it has 1 Zn at 1.72 Å and 1 Ta at 1.84 Å."]}, "run_times": {"this_property": ["Our DFT code, r²SCAN single point (12 atoms, 54 k-points): 10 s on 4 vCPUs (AMD EPYC).", "Our DFT code, HSE06 single point with band energies (12 atoms, 45 k-points, bands at 8 k-points): 94 s on 16 vCPUs (AMD EPYC).", "Our DFT code, r²SCAN single point with band energies (12 atoms, 128 k-points, bands at 4 k-points): 14 s on 4 vCPUs (AMD EPYC).", "Our DFT code, r²SCAN DFPT Γ-point phonons, permittivity and Born charges with their ground state (12 atoms, 54 k-points, further k-points of its own for the field's response): 24 s on 16 vCPUs (AMD EPYC).", "pydefect, finite-size charge corrections, 13 runs: 2 to 3 s each on 4 vCPUs, summing to 30 s.", "Its runs, timed or not, include those on the perfect crystal, and the semilocal search for the defect's structures."]}}